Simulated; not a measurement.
{"film": "amorphous In–Ga–Zn oxide (In:Ga:Zn = 3:2:1)", "defect": "one H in an oxygen vacancy", "method": "Plane-wave PAW DFT in VASP 6.6.1, with the potentials In_d, Ga_d_GW, Zn, O and H, at 450 eV, in a periodic amorphous cell of about 72 metal atoms, made self-consistent at the one k-point (¼, ¼, ¼). Each run begins with a rough one in PBEsol, which in a charged cell gives a BRMIX warning, as it starts from neutral atoms. Every run is a single point at a structure that r²SCAN relaxed in our DFT code, in a cell that a learned potential had quenched. A defect's structure is a minimum from a search about one site. It needn't be the lowest there, nor its charge the stable one. The cell has one defect for about 100 O, and a uniform background cancels any charge. Its O are matched to the perfect film's by the least movement, which also names any vacant site, and a distance from the defect is from the nearest of that site and its H. r²SCAN and LAK are meta-GGAs, and HSE06 is a screened hybrid. A quadrupole coupling, as NMR sees it, is C_Q = eQV_zz/h, where V_zz is the largest principal value in size of the electric field gradient at the nucleus, with the atoms at rest and no spin. η is that tensor's asymmetry, from 0 to 1, and near 1 the sign of C_Q means little. Q is 2.85783 for ²H, −25.58 for ¹⁷O, 772 for ¹¹⁵In, 107 for ⁷¹Ga and 122 for ⁶⁷Zn, in mb (Pyykkö, Mol. Phys. 116, 1328, 2018), the last good to 8%. The cores are frozen, so their polarisation is left out. The atoms described are any H, any hydroxyl's O, the nearest metal to any H on metal and, where electrons are trapped, the nearby metal or pair of metals whose spheres gain most s electrons in r²SCAN. Beside an H, those must also match the metals that hold the electrons in our DFT code. If that leaves no O or no metal, the most changed one is added, which is that within 4 Å whose 1s level the defect moves most, up or down. In, Ga and Zn count as bonded to O within 2.65, 2.35 and 2.5 Å, and to H within 2.45, 2.2 and 2.25, and H to O within 1.3.", "film's_making": "The film is modelled by 8 cubic, periodic and stoichiometric cells of 174 atoms, with no surface and no hydrogen of their own. A learned potential cooled each from a melt, at 10 K/ps from 1,900 to 700 K, at no pressure. r²SCAN relaxed the cells to zero pressure, though a cube keeps a shear stress of about 1 GPa, and aged them: it put a vacancy (neutral, and +2) or a proton at each O, or a hydride beside each metal atom, relaxed, undid that and relaxed again, and kept any form that was over 0.04 eV lower with no O–O or metal–metal bond. A wider search can still find lower ones. A sputtered or ALD film isn't made so, and its structure may differ.", "known_errors": "Against PySCF's r²SCAN with all electrons in 11 small molecules, the gradients at In, Ga and Zn were on average 10 to 12% too small with the usual potentials, and 2 to 4% with semicore ones, which free the next s and p shells. With either they were about 4% too small at O, and 3% too large at H. In four cells of amorphous InGaZnO₄, semicore potentials raised In's by 10%, Ga's by 9% and Zn's by 4%. No value here is corrected for that. In five defects' cells with the usual potentials, a cutoff of 600 eV or four k-points moved an element's in r²SCAN by under 1% on average. No larger cell was tried, and no second code has repeated a film.", "lab_check": "Against seven measured couplings of Zn, Ga and O in crystalline oxides and hydroxides, r²SCAN's median miss was 20%, which misses our bar of 15%, LAK's 20% and HSE06's 18%. r²SCAN's were 20 to 26% too small at three Ga, 43% at the one Zn, and up to 17% too large at three O. With semicore potentials, which we tried afterwards, its median miss was 18%. We found none at In or H, or in a film.", "series": "Quadrupole couplings: single H atoms in oxygen vacancies in amorphous In–Ga–Zn oxide (In:Ga:Zn = 3:2:1)", "cell": {"name": "cell 8, site 126, from a later search", "atoms_with_no_defect": "In36 Ga24 Zn12 O102", "side_Å": 13.08, "film's_density_g/cm³": 6.15}, "charge": "−1", "hydrogen_is": "H on metal", "metals_about_the_vacant_site_in_the_perfect_film": "InGaZn", "atoms_within_4_Å_of_the_defect_or_described_below,_by_their_numbers_in_this_cell,_xyz_in_Å": "the vacant site: -0.43 -1.42 0.93; H 173: 0.00 0.00 0.00; Ga 56: -0.35 -0.21 -1.46; In 15: 0.49 -2.80 1.16; Ga 50: -1.65 -1.21 2.18; O 135: -2.15 0.46 1.39; O 171: 2.52 0.44 0.71; O 80: 1.24 -0.69 -2.46; O 118: -0.48 1.39 -2.44; O 131: 0.54 0.87 2.75; O 74: 1.72 -1.91 2.91; O 75: -1.56 -1.41 -2.10; O 147: -1.34 -3.04 3.34; O 93: -3.37 -1.86 1.80; O 151: 2.29 -2.46 -0.18; In 19: 2.87 -0.51 -1.10; Ga 36: 2.04 -0.10 2.37; Zn 68: 0.48 2.79 -1.53; O 141: 1.09 3.04 0.23; O 170: -1.51 -0.56 3.99; In 2: 0.36 2.85 2.11; O 97: 0.59 -4.75 -0.04; In 27: 0.30 -2.27 4.47; In 11: -3.96 -0.11 0.51; O 158: -3.31 1.14 -1.43; O 120: 0.67 -4.64 2.71; O 99: -1.70 -4.09 -1.53", "about_this_form": ["The perfect film here is a lower form of the cell, to which the search for this defect led.", "Its H is bonded as at charge +1, and metals nearby trap the two further electrons. Except in Ga-rich films with no In, such forms nearly always lie over their site's form at +1 in HSE06, even with the Fermi level at the conduction edge.", "The film doesn't go back once this defect is undone, so its changes include a lasting rearrangement."], "nuclei": [{"nucleus": "²H of atom 173", "is": "an H on metal", "neighbours_(and_how_many_O_each_metal_has)": "Ga at 1.52 Å (3 O); nearest O at 2.60 and 2.65 Å", "C_Q_MHz": {"r²SCAN": 0.086, "LAK": 0.089, "HSE06": 0.086}, "η": {"r²SCAN": 0.02, "LAK": 0.02, "HSE06": 0.02}}, {"nucleus": "¹⁷O of atom 80", "is": "the most changed O within 4 Å", "neighbours_(and_how_many_O_each_metal_has)": "Ga at 1.90 Å (4 O), Ga at 1.94 Å (3 O), Zn at 2.09 Å (4 O), In at 2.12 Å (6 O)", "from_the_defect_Å": 2.84, "in_the_perfect_film": "Ga at 1.83 Å (4 O), Ga at 1.83 Å (4 O), In at 2.05 Å (6 O)", "moved_from_there_Å": 0.31, "in_the_perfect_film_in_r²SCAN": {"C_Q_MHz": 5.13, "η": 0.14}, "C_Q_MHz": {"r²SCAN": 2.03, "LAK": -1.87, "HSE06": 2.23}, "η": {"r²SCAN": 0.94, "LAK": 0.94, "HSE06": 0.82}}, {"nucleus": "⁷¹Ga of atom 56", "is": "the nearest metal to an H on metal", "neighbours": "O at 1.82, 1.88 and 1.94 Å; H at 1.52 Å; nearest metal Zn at 2.77 Å", "from_the_defect_Å": 1.52, "in_the_perfect_film": "O at 1.81, 1.83, 1.84 and 1.85 Å; nearest metal Ga at 3.01 Å", "moved_from_there_Å": 1.46, "in_the_perfect_film_in_r²SCAN": {"C_Q_MHz": -18.7, "η": 0.72}, "C_Q_MHz": {"r²SCAN": -37.8, "LAK": -37.8, "HSE06": -38.5}, "η": {"r²SCAN": 0.75, "LAK": 0.75, "HSE06": 0.76}}, {"nucleus": "¹¹⁵In of atom 15", "is": "a metal with a share of the trapped electrons", "neighbours": "O at 2.27, 2.29, 2.31 and 2.42 Å; nearest metal Ga at 2.85 Å", "from_the_defect_Å": 1.67, "in_the_perfect_film": "O at 2.05, 2.16, 2.18, 2.21, 2.21 and 2.63 Å; nearest metal Ga at 3.11 Å", "moved_from_there_Å": 0.4, "s_electrons_gained_in_r²SCAN": 0.21, "in_the_perfect_film_in_r²SCAN": {"C_Q_MHz": -175, "η": 0.81}, "C_Q_MHz": {"r²SCAN": -237, "LAK": -251, "HSE06": -256}, "η": {"r²SCAN": 0.24, "LAK": 0.23, "HSE06": 0.22}}, {"nucleus": "⁷¹Ga of atom 50", "is": "a metal with a share of the trapped electrons", "neighbours": "O at 1.88, 1.92, 1.93 and 2.19 Å; nearest metal In at 2.85 Å", "from_the_defect_Å": 1.76, "in_the_perfect_film": "O at 1.85, 1.86, 1.90, 1.99 and 2.10 Å; nearest metal Zn at 2.92 Å", "moved_from_there_Å": 0.12, "s_electrons_gained_in_r²SCAN": 0.05, "in_the_perfect_film_in_r²SCAN": {"C_Q_MHz": 13.7, "η": 0.67}, "C_Q_MHz": {"r²SCAN": 5.9, "LAK": 5.8, "HSE06": 6.2}, "η": {"r²SCAN": 0.59, "LAK": 0.75, "HSE06": 0.6}}], "other_atoms_within_4_Å": {"columns": "the atom (and its neighbours), its distance from the defect in Å, C_Q in MHz in the perfect film in r²SCAN, the same here in r²SCAN, LAK and HSE06, and η here in r²SCAN", "rows": ["O 135 (In2Ga, was In2GaZn) 2.59 2.11 4.77 4.38 4.94 0.65", "O 171 (In2Ga, was In2GaZn) 2.65 -2.59 5.65 5.25 5.88 0.45", "O 118 (InGaZn2, was GaZn2) 2.85 5.24 -1.36 -1.39 -1.43 0.22", "O 131 (In2Ga) 2.93 3.66 4.14 3.88 4.33 0.72", "O 74 (In3Ga) 2.96 -1.61 -2.35 -2.26 -2.42 0.62", "O 75 (InGa2) 2.97 3.97 5.21 4.92 5.40 0.57", "O 147 (InGa2, was In2Ga2) 3.04 4.20 4.83 4.63 5.03 0.38", "O 93 (InGa2) 3.09 5.67 5.15 4.80 5.40 0.50", "O 151 (In2Ga2) 3.11 -2.46 -2.16 -2.04 -2.29 0.50", "In 19 (6 O) 3.11 -198 -161 -160 -169 0.93", "Ga 36 (4 O) 3.13 -18.6 18.9 19.0 19.4 0.39", "Zn 68 (4 O) 3.21 -32.4 17.0 17.4 17.5 0.81", "O 141 (In2Zn) 3.23 4.73 5.12 4.73 5.34 0.49", "O 170 (In2Ga2) 3.36 3.49 3.90 3.61 4.05 0.51", "In 2 (6 O) 3.57 253 294 292 310 0.58", "O 97 (In2Ga2) 3.61 2.79 2.36 2.26 2.45 0.94", "In 27 (6 O) 3.72 -97 123 122 128 0.84", "In 11 (6 O) 3.78 -119 -184 -183 -193 0.71", "O 158 (In4) 3.78 3.12 2.72 -2.58 2.93 1.00", "O 120 (In3Ga) 3.84 2.34 -2.07 -1.93 -2.19 0.65", "O 99 (InGa2) 3.84 5.84 6.01 5.60 6.22 0.12"]}, "run_times": ["r²SCAN ground state, with core levels and field gradients, in VASP, 2 runs (174 atoms): 708 to 1,068 s each on 16 vCPUs (AMD EPYC, Intel Xeon).", "LAK ground state, with core levels and field gradients, in VASP (174 atoms): 1,175 s on 16 vCPUs (AMD EPYC).", "HSE06 ground state, with core levels and field gradients, in VASP (174 atoms): 3,699 s on 16 vCPUs (AMD EPYC)."]}